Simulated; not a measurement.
{"formula": "ScCo4Zn", "space_group": "F-43m", "property": "optical response and colour of a metal", "method": {"name": "r²SCAN", "program": "dft", "known_error": "In our tests on 21 metals, its reflectance near 633 nm missed the measured one by 4 percentage points in the median, but by 19 to 28 in copper, TiN and AuAl₂, and in an earlier test by 38 in VN."}, "notes": ["The spectrum is that of independent particles, without local fields or spin–orbit coupling. The free electrons' damping isn't calculated, but taken as 0.1 eV. The transitions between bands are smeared by 0.1 eV, and their lifetimes, which would smooth peaks and dips, are left out.", "A reflectance is a flat surface's at normal incidence, and the colour is that of its mirror reflection in daylight. They and ε are means over polarisations. The film is free-standing and has that mean ε, and the sunlight is AM1.5G. The sphere is far smaller than the wavelength, and a value for a range is a mean over photon energy.", "These are the figures of the magnetic order that is given, and can change much with that order. The plasma energy and colour can be far off if the moments are false.", "The lowest plasmon is taken as the first energy at which ε₁ rises through zero with an ε₂ under 2, or under 5 if that zero is sharp. The strongest peak of energy loss can lie far higher. Over 8 eV ε₁ often grazes zero, so the plasmon can be many eV wide, and another zero could have counted. Its energy hasn't been tested against measurement.", "The remaining notes are on the crystal's structure and ground state.", "r²SCAN puts the magnetic metals Cr, Fe and Co too low in energy beside many of their compounds, so one that has been made can seem unstable, most of all where that element is among its competing phases.", "r²SCAN can give a metal moments that are too large, or that the real one lacks, and can choose the wrong order."], "structure": {"cell": {"a": 6.762}, "sites": [["Sc", "4a", 0, 0, 0], ["Co", "16e", 0.625, 0.625, 0.625], ["Zn", "4c", 0.25, 0.25, 0.25]], "relaxed_in": "r²SCAN", "starting_structure": "a calculated one from the Open Quantum Materials Database"}, "values": {"unscreened_plasma_energy_of_free_electrons_eV": 4.47, "lowest_plasmon_eV": 14.03, "interband_onset_eV": null, "reflectance_percent": {"450 nm": 57, "550 nm": 59, "633 nm": 68, "650 nm": 68}, "permittivity_at_633_nm": {"ε1": -12, "ε2": 21}, "interband_ε2": {"0.5 eV": 74, "0.75 eV": 75, "1 eV": 54, "1.25 eV": 31, "1.5 eV": 32, "2 eV": 19, "3 eV": 13, "5 eV": 9.7}, "plasmonic_quality_−ε1/ε2_at_633_nm": 0.59, "colour_CIELAB": {"L*": 82, "a*": 6, "b*": 4, "C*": 7}, "sunlight_absorbed_by_an_opaque_piece_percent": 35, "daylight_through_a_10_nm_film_percent": 26, "absorption_of_a_small_sphere_in_water_um2_per_um3": {"400 to 700 nm": 17, "700 to 1350 nm": 4.0}, "mean_interband_ε2_from_800_to_2500_nm": 53}, "ground_state": {"method": "r²SCAN", "program": "dft", "energy_above_hull_meV_per_atom": 12, "magnetic_order": "ferromagnetic"}, "notes_on_the_results": {"notes": ["With the transitions between bands, the lowest plasmon lies at 14.03 eV, where the mean ε₁ rises through zero and ε₂, with the free electrons' part, is 1.2.", "Up to 8 eV, the mean ε₂ of the transitions between bands has a local peak of 84 at 0.6 eV. It is already over 1 at 0.3 eV, the lowest energy that is looked at, so no onset is given. A clear window, in which it stays under 1 just above the plasmon, is looked for only where the plasmon lies under 5 eV.", "The absorption of a small sphere of it in water has no strong, clear peak between 0.5 and 5 eV, but rises to 55 μm² per μm³ by 5 eV. The sphere's plasmon needs ε₁ near −3.5 and a small ε₂."]}, "run_times": {"this_property": ["r²SCAN single point with independent-particle optics (6 atoms, 11×11×11 k-mesh, 51 empty bands, k·p interpolation between the k-points, spin-polarised): 6.0 min on 4 vCPUs (AMD EPYC)."]}}